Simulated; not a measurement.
{"formula": "Eu3(BO3)2", "space_group": "C2/c", "property": "Mössbauer parameters", "of": {"nucleus": "151Eu"}, "method": {"name": "r²SCAN", "program": "dft", "known_error": "In our tests its isomer shifts missed 26 measured ones by 1.3 mm/s on average, of a range of 14."}, "notes": ["The parameters are for atoms at rest. Velocities are for the γ ray of 21.54 keV. The coupling is eQVzz, for the ground level's tabulated quadrupole moment Q of +903 mb (Stone, IAEA, INDC(NDS)-0833, 2021). A site's number counts its element's sites in the structure's order.", "The isomer shift is against EuF₃, from the density at the nucleus by a straight line that is fitted to the measured shifts of 26 sites. It spreads the shifts of Eu(II) about half as widely again as they are measured. For Eu(III) it has held only in oxides and a fluoride. Beside Cl and Br, r²SCAN left that ion partly divalent, and its shift 4 mm/s too low. We haven't compared this nucleus's calculated couplings with measured ones.", "Spin–orbit coupling is left out, which can move the gradients at and beside Eu. In our tests it moved some heavy elements' by next to nothing, and Bi's in Bi₂Se₃ by over half.", "The gradients are those of the magnetic state, whose order, uneven filling of the orbitals or slight distortion can give a site a gradient or an asymmetry that the structure's symmetry forbids.", "Where the asymmetry is near 1, the signs and Vzz's axis say little.", "The remaining notes are on the crystal's structure and ground state.", "r²SCAN can make the volume of a compound of divalent Eu 5% too small.", "r²SCAN puts europium's filled 4f states too high, so the real gap may be much wider than r²SCAN's.", "r²SCAN can choose the wrong magnetic order, or give one to a crystal that really has none."], "caution": "The crystal's structure or ground state is in some doubt; see the notes after the results.", "structure": {"cell": {"a": 9.663, "b": 9.057, "c": 6.851, "beta": 99.03}, "sites": [["Eu", "4e", 0, 0.1155, 0.25], ["Eu", "8f", 0.187, 0.4381, 0.0669], ["B", "8f", 0.1375, 0.2432, 0.6261], ["O", "8f", 0.0461, 0.3267, 0.4952], ["O", "8f", 0.1374, 0.0905, 0.6127], ["O", "8f", 0.2353, 0.3124, 0.7663]], "relaxed_in": "r²SCAN", "starting_structure": "a measured one from the Crystallography Open Database"}, "values": {"sites": {"Eu1": {"isomer_shift_mm_per_s": -12.9, "quadrupole_coupling_mm_per_s": 7.02, "Vzz_1e21_V_per_m2": 5.58, "asymmetry": 0.27, "Vzz_axis": "at 87° to its shortest bond (to O)"}, "Eu2": {"isomer_shift_mm_per_s": -12.3, "quadrupole_coupling_mm_per_s": 17.2, "Vzz_1e21_V_per_m2": 13.7, "asymmetry": 0.82, "Vzz_axis": "at 58° to its shortest bond (to O)"}}, "mean_isomer_shift_mm_per_s": -12.5}, "ground_state": {"method": "r²SCAN", "program": "dft", "energy_above_hull_meV_per_atom": 2, "magnetic_order": "ferromagnetic"}, "notes_on_the_results": {"notes": ["No hyperfine field is given, since in our tests at Eu and Gd its contact part was 3 to 8 times the whole measured field.", "The remaining notes are on the crystal's structure and ground state.", "The crystal's relaxation began in space group R-3c with 22 atoms in the primitive cell, and didn't keep that symmetry.", "One compound that might be among its lowest competing phases, Eu₁₂O₃(BO₃)₈ (structure by analogy, space group P-62m, with 47 atoms in its primitive cell), went uncalculated, so the energy above the hull may be too low.", "Going by its formulas, the lowest mixture of competing phases holds more trivalent Eu than the crystal does. r²SCAN binds that ion too weakly, and so puts the crystal too low against that mixture."]}, "run_times": {"this_property": ["r²SCAN single point with electric field gradients (44 atoms, 64 k-points, spin-polarised): 3.2 min on 16 vCPUs (AMD EPYC)."]}}